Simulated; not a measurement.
{"formula": "Ti6InSb", "space_group": "Amm2", "property": "altermagnetism and spin splitting", "method": {"name": "r²SCAN", "program": "dft", "known_error": "Its classing of a given order agreed with a second analysis for all 137 antiferromagnets in our tests, so it is as sure as the calculated order and structure."}, "notes": ["The values leave out spin–orbit coupling.", "The remaining notes are on the crystal's structure and ground state.", "r²SCAN can give a metal moments that are too large, or that the real one lacks, and can choose the wrong order."], "caution": "The crystal's structure or ground state is in some doubt; see the notes after the results.", "structure": {"cell": {"a": 4.734, "b": 6.137, "c": 9.894}, "sites": [["Ti", "2a", 0, 0, 0], ["Ti", "2b", 0.5, 0, 0.2786], ["Ti", "4d", 0, 0.24, 0.7331], ["Ti", "4e", 0.5, 0.2577, 0.0492], ["In", "2a", 0, 0, 0.473], ["Sb", "2b", 0.5, 0, 0.8069]], "relaxed_in": "r²SCAN", "starting_structure": "a calculated one from the Alexandria database"}, "values": {"is_altermagnet": false, "largest_spin_moment_within_a_sphere_μB": 0.94}, "ground_state": {"method": "r²SCAN", "program": "dft", "energy_above_hull_meV_per_atom": 4, "magnetic_order": "antiferromagnetic"}, "notes_on_the_results": {"notes": ["In the calculated order, spins are parallel out to 3.63 Å, and opposed in all of the Ti1–Ti2 pairs at 4.45 Å and in none of the Ti1–Ti1 pairs at 4.73 Å. That leaves out the Ti atoms with smaller moments. An element's sites are numbered as they come in the structure. The real crystal's pattern can be another.", "It isn't an altermagnet, since a translation takes one spin's atoms to the other's, which makes the two spins' bands the same at every k-point. None of the orders that were searched is one.", "The remaining notes are on the crystal's structure and ground state.", "Against the structure on which the magnetic orders were first compared, the lowest one's relaxation strains the crystal by up to 1.9% and shifts atoms by up to 0.08 Å."]}}